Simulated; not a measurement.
{"formula": "La3MnGaSe7", "space_group": "P6_3", "property": "spontaneous polarisation and its reversal", "method": {"name": "r²SCAN+rVV10, by the Berry phase along a path from a relaxed non-polar structure, at 0 K", "program": "The DFT code, with our own scripts for that structure, the path, the branch and the barrier", "known_error": "The error of these figures isn't known, since our tests against measurement counted no such run."}, "notes": ["Of six far references that were found, DFT was given only the two that a learned potential, PET-OMat, chose after relaxing each itself. No value here is the potential's.", "References were sought only in the crystal's primitive cell. An antipolar order that needs a larger cell wasn't tried, and could lie far lower, even below the crystal.", "The search can miss a real ferroelectric, as in our tests it did NaNO₂, which reverses by turning its groups.", "The remaining notes are on the crystal's structure and ground state.", "Without a U, the gap in r²SCAN+rVV10 of a compound with moments on an open d shell can be several times too narrow.", "r²SCAN+rVV10 can choose the wrong magnetic order, or give one to a crystal that really has none."], "caution": "Some of these results are doubtful; see the notes after them.", "values": {"spontaneous_polarisation_μC_per_cm2": null, "switching_barrier_upper_bound_meV_per_atom": null, "polar_well_depth_upper_bound_meV_per_atom": null, "ideal_switching_field_upper_bound_MV_per_cm": null}, "structure": {"cell": {"a": 10.582, "c": 6.333}, "sites": [["La", "6c", 0.1472, 0.3749, 0], ["Mn", "2a", 0, 0, 0.2834], ["Ga", "2b", "1/3", "2/3", 0.4138], ["Se", "2b", "1/3", "2/3", 0.7867], ["Se", "6c", 0.0923, 0.5734, 0.2699], ["Se", "6c", 0.0955, 0.2395, 0.5421]], "relaxed_in": "r²SCAN+rVV10", "starting_structure": "a measured one from the Crystallography Open Database"}, "ground_state": {"method": "r²SCAN+rVV10", "program": "dft", "energy_above_hull_meV_per_atom": 0, "magnetic_order": "antiferromagnetic"}, "notes_on_the_results": {"notes": ["This run failed a check, so its figures are only in these notes, as calculated, and aren't given as values. The route that was found is so long and so high that it says little of the crystal's own polarisation.", "The polarisation came out as 44.8 μC/cm², along +c. The polarisation is the change from the reference, a non-polar structure halfway to the reversed crystal, on the one branch that the Berry phase follows over 11 points of a path from there to the crystal, which are interpolated and not relaxed. It is the charge that this route carries, and one that moves other atoms, or turns whole molecules, can give another size or the opposite sign.", "Relaxed with its symmetry held, the reference has space group P6_3/m, and came out 209 meV per atom above the crystal.", "With its own axes and origin, it has a = 11.317 Å and c = 5.594 Å, with La at 6h (0.3727, 0.101, 0.25), Mn at 2b (0, 0, 0), Ga at 2c (1/3, 2/3, 0.25), Se at 2d (2/3, 1/3, 0.25), Se at 6h (0.0774, 0.8486, 0.25) and Se at 6h (0.0965, 0.571, 0.25).", "From the reference to the crystal, the crystal's sites move along the polarisation by La +0.70, Mn +0.91, Ga +0.16, Se1 −0.65, Se2 −0.75 and Se3 +0.97 Å, measured from the mean of the Se atoms.", "Barrier to reversal: 209 meV per atom, since the reference is the top of the path. Another route could be easier.", "Ideal switching field: 96.7 MV/cm, from the path's steepest slope of the energy against the polarisation, with the whole crystal turning over at once. That is 3.3 times the path's mean slope, against 1.5 in a simple double well. Much of it may therefore arise because the points between the ends aren't relaxed. Real crystals switch at far lower fields, by moving the walls between domains, if they don't break down first.", "The path has a gap at every point that was calculated, and the reference's is 1.23 eV.", "Another reference, in space group P-1, lies 186 meV per atom above the crystal. It gives no polarisation, since it came out with no gap, or one under 0.15 eV, which in a magnet may be a failing of the calculation.", "The lowest reference did relax, but we give no depth for the polar well where a calculation on its route failed or is in doubt.", "The search found only far references, which take a large shear, or a shift of over 1.2 Å for some atom or 0.56 Å as a root mean square. A real crystal may well not switch by so long a route."]}, "run_times": {"this_property": ["The learned potential PET-OMat, screening of polarisation-switching paths (24 atoms, 6 paths): 39 s on 4 vCPUs (AMD EPYC).", "r²SCAN+rVV10 relaxation, 5 runs (24 atoms, spin-polarised): from 25 s (16 k-points, 2 steps) to 9.5 min (160 k-points, 8 steps) on 16 vCPUs, summing to 20 min.", "r²SCAN+rVV10 single point, 2 runs (24 atoms, spin-polarised): 45 s (112 k-points) and 2.1 min (160 k-points) on 16 vCPUs.", "r²SCAN+rVV10 single point with band energies, 2 runs (24 atoms, 112 k-points, spin-polarised): 46 s (bands at 27 k-points) and 67 s (bands at 24 k-points) on 16 vCPUs (Intel Xeon).", "r²SCAN+rVV10 single point with Berry-phase polarisation, 11 runs (24 atoms, 45 k-points, spin-polarised): 22 to 60 s each on 16 vCPUs, summing to 7.6 min.", "Together these used 8.6 vCPU-hours."]}}